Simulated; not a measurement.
{"formula": "SrCuSbSe3", "space_group": "P2_1/m", "property": "effective masses", "method": {"name": "r²SCAN+rVV10 without spin–orbit coupling or phonons, as the bare bands' conductivity masses, averaged over each edge's carriers at 300 K", "program": "The DFT code and BoltzTraP2 26.3.1"}, "notes": ["A carrier's mass is the harmonic mean over directions.", "The distance to the next band is the least at one k-point, among the states within 0.1 eV of the edge.", "Spin–orbit coupling on its heavy atoms can change the masses markedly.", "Values are capped at 50 mₑ. A heavier mass is only rough, and the interpolation's noise can make it far too light.", "Coordinates of k are in the reciprocal axes of the conventional cell.", "The remaining notes are on the crystal's structure and ground state.", "r²SCAN+rVV10 puts Cu's and Ag's filled d levels too high, so such a compound's gap is typically 0.6 to 1.1 eV too narrow, and can close."], "caution": "Some of these results are doubtful; see the notes after them.", "structure": {"cell": {"a": 8.588, "b": 4.071, "c": 8.912, "beta": 103.3}, "sites": [["Sr", "2e", 0.1812, 0.25, 0.2443], ["Cu", "2e", 0.0721, 0.25, 0.5773], ["Sb", "2e", 0.6677, 0.25, 0.158], ["Se", "2e", 0.1061, 0.25, 0.8689], ["Se", "2e", 0.5652, 0.25, 0.8278], ["Se", "2e", 0.7793, 0.25, 0.4837]], "relaxed_in": "r²SCAN+rVV10", "starting_structure": "a calculated one from the Alexandria database"}, "values": {"electron_mass_mₑ": 0.3, "electron_masses_by_direction_mₑ": {"along b": 0.14, "at 5° from a": 0.37, "at 5° from the normal to the ab plane": 5.2}, "electron_density_of_states_mass_mₑ": 0.69, "effective_density_of_conduction_states_at_300_K_per_cm3": 1.4e+19, "conduction_bottom_at": "zone-boundary point k = (0.5, 0, 0)", "distance_to_the_next_conduction_band_eV": 0.43, "hole_mass_mₑ": 1.3, "hole_masses_by_direction_mₑ": {"along b": 0.44, "at 17° from a": 37, "at 17° from the normal to the ab plane": "over 50"}, "hole_density_of_states_mass_mₑ": 4.5, "effective_density_of_valence_states_at_300_K_per_cm3": 2.4e+20, "valence_top_at": "zone-boundary point k = (0, 0, 0.5)", "distance_to_the_next_valence_band_eV": 0.2}, "ground_state": {"method": "r²SCAN+rVV10", "program": "dft", "energy_above_hull_meV_per_atom": 49, "magnetic_order": "none"}, "notes_on_the_results": {"notes": ["Holes, whose edge lies at the zone-boundary point k = (0, 0, 0.5): 0.44 mₑ along b, 37.2 at 17° from a and 55 at 17° from the normal to the ab plane, with a harmonic mean of 1.30. Their density-of-states mass, with all bands and valleys, is 4.52 mₑ. At the edge's own wavevector, the next band lies 0.40 eV lower. Among the states within 0.1 eV of the edge, that vertical distance falls to about 0.20 eV.", "The gap of these bands, 0.76 eV, is well under HSE06's with spin–orbit coupling, 1.29, so a light band's mass is probably too light."], "on_the_method": {"known_error": "These bands' gap is far from HSE06's, which our tests don't cover, and a light band's mass can then be off by a factor of two or more."}}, "run_times": {"this_property": ["r²SCAN+rVV10 single point with band energies, 6 runs (12 atoms, 72 k-points): from 13 s (bands at 56 k-points) to 28 s (bands at 320 k-points) on 16 vCPUs (AMD EPYC), summing to 2.0 min.", "r²SCAN+rVV10 single point with band energies (12 atoms, 72 k-points, bands at 1 k-point): 20 s on 4 vCPUs (AMD EPYC).", "BoltzTraP2, band interpolation and Boltzmann transport (12 atoms, 4 bands, 718 irreducible k-points): 29 s on 4 vCPUs (AMD EPYC).", "Together these used 35 vCPU-minutes."]}}